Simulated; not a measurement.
{"formula": "NaP4N7", "space_group": "C2/c", "property": "effective masses", "method": {"name": "r²SCAN without spin–orbit coupling or phonons, as the bare bands' conductivity masses, averaged over each edge's carriers at 300 K", "program": "The DFT code and BoltzTraP2 26.3.1", "known_error": "In our tests against HSE06 with spin–orbit coupling, r²SCAN's mean masses were 8% off for the electrons of 12 semiconductors and 13% off for the holes of nine, which were mostly too light."}, "notes": ["A carrier's mass is the harmonic mean over directions.", "The distance to the next band is the least at one k-point, among the states within 0.1 eV of the edge.", "Coordinates of k are in the reciprocal axes of the conventional cell.", "The remaining notes are on the crystal's structure and ground state.", "The gap in r²SCAN is typically 20 to 30% too narrow, by our tests."], "structure": {"cell": {"a": 12.333, "b": 8.525, "c": 5.146, "beta": 102.67}, "sites": [["Na", "4e", 0, 0.2069, 0.25], ["P", "8f", 0.1225, 0.4188, 0.7864], ["P", "8f", 0.1724, 0.0771, 0.8015], ["N", "4e", 0, 0.521, 0.25], ["N", "8f", 0.1303, 0.0488, 0.07], ["N", "8f", 0.1425, 0.2491, 0.6881], ["N", "8f", 0.1845, 0.4515, 0.1081]], "relaxed_in": "r²SCAN", "starting_structure": "a calculated one from the Materials Project"}, "values": {"electron_mass_mₑ": 1.0, "electron_masses_by_direction_mₑ": {"normal to the bc plane": 0.63, "along b": 1.2, "along c": 1.8}, "electron_density_of_states_mass_mₑ": 1.7, "effective_density_of_conduction_states_at_300_K_per_cm3": 5.6e+19, "conduction_bottom_at": "near k = (0, 0.33, 0)", "distance_to_the_next_conduction_band_eV": 0.27, "hole_mass_mₑ": 2.1, "hole_masses_by_direction_mₑ": {"along c": 0.77, "normal to the bc plane": 14, "along b": 18}, "hole_density_of_states_mass_mₑ": 3.5, "effective_density_of_valence_states_at_300_K_per_cm3": 1.7e+20, "valence_top_at": "Γ", "distance_to_the_next_valence_band_eV": 0.15}, "ground_state": {"method": "r²SCAN", "program": "dft", "energy_above_hull_meV_per_atom": 0, "magnetic_order": "none"}, "run_times": {"this_property": ["r²SCAN single point with band energies, 5 runs (24 atoms, 36 k-points): from 10 s (bands at 63 k-points) to 27 s (bands at 320 k-points) on 16 vCPUs (AMD EPYC), summing to 1.8 min.", "r²SCAN single point with band energies (24 atoms, 36 k-points, bands at 1 k-point): 11 s on 4 vCPUs (AMD EPYC).", "BoltzTraP2, band interpolation and Boltzmann transport (24 atoms, 5 bands, 560 irreducible k-points): 5 s on 4 vCPUs (AMD EPYC).", "Together these used 29 vCPU-minutes."]}}